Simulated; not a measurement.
{"formula": "BaTiO3", "space_group": "P6_3/mmc", "property": "infrared spectrum", "method": {"name": "r²SCAN, from the harmonic vibrations at Γ and the Born charges", "program": "dft", "known_error": "In our tests of r²SCAN on 200 measured infrared and Raman lines of 41 crystals, half of the frequencies were within 1.6% and nine in ten within 7%, soft ones worst, but no intensity was compared with a measurement."}, "notes": ["By symmetry, the optical modes are 5A1g + 6E1g + 8E2g, seen in Raman spectra alone; 6A2u + 8E1u, seen in infrared spectra alone; and A1u + 2A2g + 6B1g + 2B1u + B2g + 6B2u + 7E2u, seen in neither.", "Only a few kinds of bond are examined in naming a mode's motion, so it may also stretch others.", "The lines are at their harmonic, transverse frequencies, and a negative one is imaginary. Stability away from Γ wasn't calculated. Intensities are areas, averaged over directions and for a mole of the formula as it's written. A relative one has the largest as 100, and is null where symmetry forbids the line. Brackets give the direction of the field that is absorbed. Only the main shares of the kinetic energy are given.", "The remaining notes are on the crystal's structure and ground state.", "The crystal lies 8 meV per atom above another structure of this formula, a measured one (COD 9016624) in space group R3m.", "A real form can lie above another if it is made at high pressure or temperature. DFT can also misrank two forms, as r²SCAN puts rutile above anatase, and hcp Co above bcc.", "The gap in r²SCAN is typically 20 to 30% too narrow, by our tests."], "caution": "Some of these results are doubtful; see the notes after them.", "structure": {"cell": {"a": 5.727, "c": 13.954}, "sites": [["Ba", "2b", 0, 0, 0.25], ["Ba", "4f", "1/3", "2/3", 0.097], ["Ti", "2a", 0, 0, 0], ["Ti", "4f", "1/3", "2/3", 0.6537], ["O", "6h", 0.5179, 0.0358, 0.25], ["O", "12k", 0.1652, 0.3304, 0.5806]], "relaxed_in": "r²SCAN", "starting_structure": "a measured one from the Crystallography Open Database"}, "values": {"infrared_active_lines": 14, "strongest_line_cm-1": null, "as_calculated_for_the_unstable_structure": {"strongest_line_cm-1": null, "its_intensity_km_per_mol": null, "total_intensity_km_per_mol": 9149, "highest_polar_longitudinal_frequency_cm-1": 715, "lines": [{"frequency_cm-1": -123, "symmetry": "A2u (∥ c)", "relative_intensity": 100, "raman_active": false, "kinetic_energy": "O 52%, Ti 47%", "motion": "stretches Ti–O"}, {"frequency_cm-1": -119, "symmetry": "E2u", "relative_intensity": null, "raman_active": false, "kinetic_energy": "Ti 74%, O 19%", "motion": "stretches Ti–O"}, {"frequency_cm-1": 74, "symmetry": "E2g", "relative_intensity": null, "raman_active": true, "kinetic_energy": "Ba 84%"}, {"frequency_cm-1": 83, "symmetry": "B1g", "relative_intensity": null, "raman_active": false, "kinetic_energy": "Ba 96%"}, {"frequency_cm-1": 95, "symmetry": "E2u", "relative_intensity": null, "raman_active": false, "kinetic_energy": "Ba 62%, O 37%"}, {"frequency_cm-1": 99, "symmetry": "B2u", "relative_intensity": null, "raman_active": false, "kinetic_energy": "Ba 99%"}, {"frequency_cm-1": 100, "symmetry": "E1g", "relative_intensity": null, "raman_active": true, "kinetic_energy": "Ba 85%"}, {"frequency_cm-1": 103, "symmetry": "A2u (∥ c)", "relative_intensity": 2, "raman_active": false, "kinetic_energy": "Ba 90%"}, {"frequency_cm-1": 103, "symmetry": "A1g", "relative_intensity": null, "raman_active": true, "kinetic_energy": "Ba 99%"}, {"frequency_cm-1": 103, "symmetry": "E1u (⊥ c)", "relative_intensity": 46, "raman_active": false, "kinetic_energy": "Ba 70%, O 16%"}, {"frequency_cm-1": 122, "symmetry": "B1g", "relative_intensity": null, "raman_active": false, "kinetic_energy": "Ba 100%"}, {"frequency_cm-1": 125, "symmetry": "E2g", "relative_intensity": null, "raman_active": true, "kinetic_energy": "Ba 99%"}, {"frequency_cm-1": 137, "symmetry": "E1u (⊥ c)", "relative_intensity": 80, "raman_active": false, "kinetic_energy": "O 59%, Ba 39%"}, {"frequency_cm-1": 141, "symmetry": "A2u (∥ c)", "relative_intensity": 2, "raman_active": false, "kinetic_energy": "Ba 47%, Ti 30%, O 23%"}, {"frequency_cm-1": 142, "symmetry": "E1g", "relative_intensity": null, "raman_active": true, "kinetic_energy": "O 96%"}, {"frequency_cm-1": 149, "symmetry": "A2g", "relative_intensity": null, "raman_active": false, "kinetic_energy": "O 100%"}, {"frequency_cm-1": 163, "symmetry": "E2u", "relative_intensity": null, "raman_active": false, "kinetic_energy": "O 45%, Ba 31%, Ti 24%"}, {"frequency_cm-1": 173, "symmetry": "E2g", "relative_intensity": null, "raman_active": true, "kinetic_energy": "O 80%"}, {"frequency_cm-1": 178, "symmetry": "E1u (⊥ c)", "relative_intensity": 29, "raman_active": false, "kinetic_energy": "Ti 63%, Ba 31%", "motion": "stretches Ti–O"}, {"frequency_cm-1": 181, "symmetry": "B1u", "relative_intensity": null, "raman_active": false, "kinetic_energy": "O 100%"}, {"frequency_cm-1": 191, "symmetry": "B2g", "relative_intensity": null, "raman_active": false, "kinetic_energy": "O 100%"}, {"frequency_cm-1": 201, "symmetry": "E1g", "relative_intensity": null, "raman_active": true, "kinetic_energy": "Ti 78%", "motion": "stretches Ti–O"}, {"frequency_cm-1": 205, "symmetry": "B1g", "relative_intensity": null, "raman_active": false, "kinetic_energy": "Ti 68%, O 30%"}, {"frequency_cm-1": 220, "symmetry": "E2g", "relative_intensity": null, "raman_active": true, "kinetic_energy": "O 80%, Ti 16%"}, {"frequency_cm-1": 223, "symmetry": "A2g", "relative_intensity": null, "raman_active": false, "kinetic_energy": "O 100%"}, {"frequency_cm-1": 234, "symmetry": "B2u", "relative_intensity": null, "raman_active": false, "kinetic_energy": "Ti 60%, O 40%"}, {"frequency_cm-1": 240, "symmetry": "E1u (⊥ c)", "relative_intensity": 2, "raman_active": false, "kinetic_energy": "O 91%"}, {"frequency_cm-1": 258, "symmetry": "A1u", "relative_intensity": null, "raman_active": false, "kinetic_energy": "O 100%"}, {"frequency_cm-1": 264, "symmetry": "B1u", "relative_intensity": null, "raman_active": false, "kinetic_energy": "O 100%"}, {"frequency_cm-1": 295, "symmetry": "E2u", "relative_intensity": null, "raman_active": false, "kinetic_energy": "O 74%, Ti 26%"}, {"frequency_cm-1": 309, "symmetry": "E1u (⊥ c)", "relative_intensity": 0, "raman_active": false, "kinetic_energy": "O 89%"}, {"frequency_cm-1": 323, "symmetry": "E2u", "relative_intensity": null, "raman_active": false, "kinetic_energy": "O 57%, Ti 43%", "motion": "stretches Ti–O"}, {"frequency_cm-1": 339, "symmetry": "A2u (∥ c)", "relative_intensity": 0, "raman_active": false, "kinetic_energy": "Ti 71%, O 26%"}, {"frequency_cm-1": 371, "symmetry": "E2g", "relative_intensity": null, "raman_active": true, "kinetic_energy": "Ti 50%, O 49%", "motion": "stretches Ti–O"}, {"frequency_cm-1": 373, "symmetry": "E1g", "relative_intensity": null, "raman_active": true, "kinetic_energy": "O 97%"}, {"frequency_cm-1": 385, "symmetry": "A1g", "relative_intensity": null, "raman_active": true, "kinetic_energy": "O 66%, Ti 34%"}, {"frequency_cm-1": 391, "symmetry": "E2g", "relative_intensity": null, "raman_active": true, "kinetic_energy": "O 99%"}, {"frequency_cm-1": 409, "symmetry": "E2u", "relative_intensity": null, "raman_active": false, "kinetic_energy": "O 75%, Ti 25%"}, {"frequency_cm-1": 410, "symmetry": "E1g", "relative_intensity": null, "raman_active": true, "kinetic_energy": "O 98%", "motion": "stretches Ti–O"}, {"frequency_cm-1": 420, "symmetry": "B1g", "relative_intensity": null, "raman_active": false, "kinetic_energy": "O 96%"}, {"frequency_cm-1": 436, "symmetry": "E1g", "relative_intensity": null, "raman_active": true, "kinetic_energy": "O 97%", "motion": "stretches Ti–O"}, {"frequency_cm-1": 439, "symmetry": "E1u (⊥ c)", "relative_intensity": 7, "raman_active": false, "kinetic_energy": "Ti 65%, O 35%"}, {"frequency_cm-1": 450, "symmetry": "B2u", "relative_intensity": null, "raman_active": false, "kinetic_energy": "Ti 79%, O 21%"}, {"frequency_cm-1": 453, "symmetry": "E2g", "relative_intensity": null, "raman_active": true, "kinetic_energy": "O 88%", "motion": "stretches Ti–O"}, {"frequency_cm-1": 465, "symmetry": "A2u (∥ c)", "relative_intensity": 3, "raman_active": false, "kinetic_energy": "O 79%, Ti 20%"}, {"frequency_cm-1": 467, "symmetry": "B2u", "relative_intensity": null, "raman_active": false, "kinetic_energy": "O 62%, Ti 38%"}, {"frequency_cm-1": 478, "symmetry": "E1u (⊥ c)", "relative_intensity": 8, "raman_active": false, "kinetic_energy": "O 91%", "motion": "stretches Ti–O"}, {"frequency_cm-1": 478, "symmetry": "A1g", "relative_intensity": null, "raman_active": true, "kinetic_energy": "Ti 55%, O 44%"}, {"frequency_cm-1": 478, "symmetry": "E2g", "relative_intensity": null, "raman_active": true, "kinetic_energy": "O 94%", "motion": "stretches Ti–O"}, {"frequency_cm-1": 483, "symmetry": "E2u", "relative_intensity": null, "raman_active": false, "kinetic_energy": "O 92%", "motion": "stretches Ti–O"}, {"frequency_cm-1": 485, "symmetry": "E1u (⊥ c)", "relative_intensity": 13, "raman_active": false, "kinetic_energy": "O 93%", "motion": "stretches Ti–O"}, {"frequency_cm-1": 621, "symmetry": "B2u", "relative_intensity": null, "raman_active": false, "kinetic_energy": "O 87%", "motion": "stretches Ti–O"}, {"frequency_cm-1": 624, "symmetry": "A1g", "relative_intensity": null, "raman_active": true, "kinetic_energy": "O 94%", "motion": "stretches Ti–O"}, {"frequency_cm-1": 635, "symmetry": "B1g", "relative_intensity": null, "raman_active": false, "kinetic_energy": "O 76%, Ti 22%", "motion": "stretches Ti–O"}, {"frequency_cm-1": 677, "symmetry": "A2u (∥ c)", "relative_intensity": 2, "raman_active": false, "kinetic_energy": "O 93%", "motion": "stretches Ti–O"}, {"frequency_cm-1": 734, "symmetry": "B2u", "relative_intensity": null, "raman_active": false, "kinetic_energy": "O 89%", "motion": "stretches Ti–O"}, {"frequency_cm-1": 765, "symmetry": "B1g", "relative_intensity": null, "raman_active": false, "kinetic_energy": "O 98%", "motion": "stretches Ti–O"}, {"frequency_cm-1": 776, "symmetry": "A1g", "relative_intensity": null, "raman_active": true, "kinetic_energy": "O 96%", "motion": "stretches Ti–O"}]}}, "ground_state": {"method": "r²SCAN", "program": "dft", "energy_above_hull_meV_per_atom": 8, "magnetic_order": "none"}, "notes_on_the_results": {"notes": ["The mode at 123i cm⁻¹ would give the strongest line if its frequency were real. The second strongest line, at 137 cm⁻¹, is 80% as strong as the strongest, so a small error could make them change places. No line or strength counts as a value, since the structure is unstable.", "The Born charges, as means over directions and each element's atoms, are 2.82 for Ba, 6.38 for Ti and −3.07 for O. A line's dipole needn't follow from the mean Born charges, since their principal values run from −5.76 to −1.93 for O.", "An imaginary frequency means that in r²SCAN the crystal would distort along that vibration. Moving the atoms along the vibration at 123i cm⁻¹ would lower the space group to P6_3mc."]}, "run_times": {"this_property": ["r²SCAN DFPT Γ-point phonons, permittivity and Born charges with their ground state (30 atoms, 50 k-points, further k-points of its own for the field's response): 1.8 min on 16 vCPUs (AMD EPYC)."]}}